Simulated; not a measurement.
{"formula": "Zr3Pt4", "space_group": "R-3", "property": "surface energy and work function", "of": {"face": "(1 0 -1 1)", "termination": "half a plane of Zr2Pt, with Pt at 0.36 Å beneath it as cut"}, "method": {"name": "r²SCAN on a slab", "program": "dft", "known_error": "In our r²SCAN tests, work functions were 0.2 eV too low on average and up to 0.7 (37 faces of 16 crystals), and five elements' mean surface energies within 21% of measurement; compounds' are untested."}, "notes": ["The surface stress is rough: in our test on one face of a metal, it went from 0.8 to 1.9 N/m with the mesh and the thickness.", "The cut leaves half of one plane on each side, and a face that ends in a whole plane can have very different values.", "The slab is bare and stoichiometric. A learned potential (PET-OMat) chose its cut and starting positions, from which r²SCAN relaxed it, with its middle held. A reconstruction may have been missed, and no other thickness was tried.", "The values leave out spin–orbit coupling."], "values": {"surface_energy_J_per_m2": 1.93, "work_function_eV": 4.08, "tensile_surface_stress_averaged_over_directions_N_per_m": 1.6, "outer_atoms_move_out_from_slab_middle_A": {"Zr": {"least": -0.52, "greatest": -0.27}, "Pt": -0.02}}, "structure": {"cell": {"a": 12.606, "c": 5.548}, "sites": [["Zr", "18f", 0.0432, 0.2158, 0.2274], ["Pt", "3a", 0, 0, 0], ["Pt", "3b", 0, 0, 0.5], ["Pt", "18f", 0.0539, 0.2703, 0.711]], "relaxed_in": "r²SCAN", "starting_structure": "a calculated one from the Materials Cloud three-dimensional crystals database, as copied in the data set Massive Atomic Diversity", "slab": {"atoms": 84, "thickness_A": 14.8, "surface_cell": {"a": 8.16, "b": 12.61, "gamma": 90.0}}}, "ground_state": {"method": "r²SCAN", "program": "dft", "energy_above_hull_meV_per_atom": 34, "magnetic_order": "none"}, "notes_on_the_results": {"notes": ["The cut breaks 31.1 Zr–Pt (2.71 to 3.09 Å), 11.7 Zr–Zr (3.55 to 3.65 Å) and 9.7 Pt–Pt (2.77 to 2.88 Å) bonds per nm², for the two new faces together.", "Another cut of this face gives 1.88 J/m², as the mean of its two sides.", "Another cut of this face gives 1.91 J/m², as the mean of its two sides."]}, "run_times": {"this_property": ["The learned potential PET-OMat, first guess at the structure, which DFT may not use (14 atoms): 7 s on 4 vCPUs (AMD EPYC).", "The learned potential PET-OMat, screening and relaxations of candidate slabs, 3 runs (at most 112 atoms): from 56 s (1 face) to 5.6 min (13 faces) on 16 vCPUs, summing to 8.3 min.", "r²SCAN relaxation in a fixed cell, 6 runs (cell with vacuum): from 82 s (28 atoms, 35 k-points, 6 steps) to 3.8 min (70 atoms, 14 k-points, 9 steps) on 16 vCPUs (AMD EPYC), summing to 16 min.", "r²SCAN single point, 11 runs: from 48 s (14 atoms, 840 k-points) to 3.8 min (84 atoms, 35 k-points, cell with vacuum) on 16 vCPUs (AMD EPYC), summing to 20 min.", "Together these used 12 vCPU-hours.", "These runs were for 6 cuts of its faces together."]}}